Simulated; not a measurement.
{"formula": "NaMnF3", "space_group": "Pnma", "property": "the elastic constants, and the bulk, shear and Young's moduli", "method": {"name": "small strains, starting from the crystal as relaxed in BLYP", "program": "our DFT code", "run_in": "BLYP", "as_run": ["Our DFT code strained the relaxed crystal, in BLYP."], "in_general": "The cell is strained slightly along each independent direction, its atoms are relaxed, and the elastic constants are read from the stresses, in the ground state's own method and magnetic order. The moduli are Hill's means for a dense polycrystal at 0 K. They say how a perfect crystal gives at first, and nothing of when it yields or breaks. Our DFT code, VASP or ABINIT gives the forces and stresses, and our own scripts fit the constants to them. Outside our DFT code they also relax the atoms, and they correct VASP's stress for its cutoff."}, "notes": ["Our DFT code strained the relaxed crystal, in BLYP."], "structure": {"cell": {"a": 5.836, "b": 8.16, "c": 5.636}, "sites": [["Na", "4c", 0.0534, 0.25, 0.5144], ["Mn", "4a", 0, 0, 0], ["F", "4c", 0.4475, 0.25, 0.3836], ["F", "8d", 0.1976, 0.5619, 0.306]], "relaxed_in": "BLYP", "starting_structure": "a measured one from the Crystallography Open Database"}, "values": {"bulk_modulus_in_GPa": 58, "shear_modulus_in_GPa": 25, "Young's_modulus_in_GPa": 65}, "notes_on_the_results": {"notes": ["Elastic constants in GPa (atoms relaxed under strains of about 1%, x along a and y in the plane of a and b): C₁₁ = 103, C₁₂ = 39.5, C₁₃ = 45.4, C₂₂ = 92.0, C₂₃ = 36.2, C₃₃ = 87.9, C₄₄ = 21.2, C₅₅ = 25.6, C₆₆ = 23.8.", "A polycrystal, by Hill's mean: bulk modulus 58.1 GPa, shear modulus 24.7 GPa, Young's modulus 65.0 GPa, Poisson's ratio 0.31."]}, "run_times": {"this_calculation": ["Our DFT code, BLYP relaxation in a fixed cell for the elastic constants, 7 runs (20 atoms, 72 k-points, spin-polarised): from 9 s (3 steps) to 65 s (4 steps) on 16 vCPUs, summing to 3.4 min."]}}